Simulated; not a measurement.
{"formula": "InGa7As8", "space_group": "F-43m", "property": "electric field gradients and quadrupole couplings", "method": {"name": "r²SCAN", "program": "dft", "known_error": "In our tests on 74 crystals, 83 quadrupole couplings of various elements lay typically 10% from the measured ones, and within 25% four times in five, though small ones can be far off."}, "notes": ["The gradients are for atoms at rest. Vzz is the tensor's principal value of largest size. A coupling is the size of eQVzz/h, for the isotope's tabulated quadrupole moment Q (Stone, IAEA, INDC(NDS)-0833, 2021). A site's number counts its element's sites in the structure's order.", "Spin–orbit coupling is left out, which can move the gradients at and beside In. In our tests it moved some heavy elements' by next to nothing, and Bi's in Bi₂Se₃ by over half."], "structure": {"cell": {"a": 11.448}, "sites": [["In", "4a", 0, 0, 0], ["Ga", "4b", 0.5, 0.5, 0.5], ["Ga", "24g", 0.0001, 0.25, 0.25], ["As", "16e", 0.1298, 0.1298, 0.1298], ["As", "16e", 0.625, 0.625, 0.625]], "relaxed_in": "r²SCAN", "starting_structure": "an ordered model of a disordered alloy, made by putting other elements into a structure from the Materials Project or the Crystallography Open Database and relaxing it with the learned potential PET-OMat"}, "values": {"sites": {"In": {"Vzz_1e21_V_per_m2": 0.0}, "Ga1": {"Vzz_1e21_V_per_m2": 0.0}, "Ga2": {"Vzz_1e21_V_per_m2": 0.76, "asymmetry": 0.7, "isotope": "69Ga", "quadrupole_coupling_size_MHz": 3.16, "highest_NQR_line_MHz": 1.71}, "As1": {"Vzz_1e21_V_per_m2": -3.09, "asymmetry": 0.0, "Vzz_axis": "along ⟨111⟩ (towards a neighbouring In)", "isotope": "75As", "quadrupole_coupling_size_MHz": 23.2, "highest_NQR_line_MHz": 11.6}, "As2": {"Vzz_1e21_V_per_m2": -0.051, "asymmetry": 0.0, "Vzz_axis": "along ⟨111⟩ (towards a neighbouring Ga)", "isotope": "75As", "quadrupole_coupling_size_MHz": 0.386, "highest_NQR_line_MHz": 0.193}}}, "ground_state": {"method": "r²SCAN", "program": "dft", "energy_above_hull_meV_per_atom": 14, "magnetic_order": "none"}, "notes_on_the_results": {"notes": ["By Löwdin's projections, As1's p orbital along the axis of Vzz holds 1.26 electrons, and the two across it 1.21 each on average; As2's p orbital along the axis of Vzz holds 1.21 electrons, and the two across it 1.21 each on average. These counts move charge from anions to cations, so they compare only between sites with like neighbours, and to about 0.03 electron. In our tests an imbalance of under 0.2 electron followed the gradient poorly.", "The remaining notes are on the crystal's structure and ground state.", "At its size, the gap in r²SCAN is typically 20 to 40% too narrow, by our tests, and can be under half the real one."]}, "run_times": {"this_property": ["r²SCAN single point with electric field gradients (16 atoms, 5×5×5 k-mesh): 21 s on 4 vCPUs (Intel Xeon).", "r²SCAN single point (16 atoms, 5×5×5 k-mesh): 15 s on 4 vCPUs (AMD EPYC).", "Together these used 2.4 vCPU-minutes."]}}